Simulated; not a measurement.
{"formula": "ZrTi3Rh2", "space_group": "P4mm", "property": "electric field gradients and quadrupole couplings", "method": {"name": "r²SCAN", "program": "dft", "known_error": "In our tests on 74 crystals, 83 quadrupole couplings of various elements lay typically 10% from the measured ones, and within 25% four times in five, though small ones can be far off."}, "notes": ["The gradients are for atoms at rest. Vzz is the tensor's principal value of largest size. A coupling is the size of eQVzz/h, for the isotope's tabulated quadrupole moment Q (Stone, IAEA, INDC(NDS)-0833, 2021). A site's number counts its element's sites in the structure's order."], "caution": "Some of these results are doubtful; see the notes after them.", "values": {"sites": {"Zr": {"Vzz_1e21_V_per_m2": 0.34, "asymmetry": 0.0, "isotope": "91Zr", "quadrupole_coupling_size_MHz": 1.45, "highest_NQR_line_MHz": 0.436}, "Ti1": {"Vzz_1e21_V_per_m2": 0.83, "asymmetry": 0.0, "Vzz_axis": "along c", "isotope": "49Ti", "quadrupole_coupling_size_MHz": 4.94, "highest_NQR_line_MHz": 1.06}, "Ti2": {"Vzz_1e21_V_per_m2": 1.12, "asymmetry": 0.0, "Vzz_axis": "along c", "isotope": "49Ti", "quadrupole_coupling_size_MHz": 6.66, "highest_NQR_line_MHz": 1.43}, "Ti3": {"Vzz_1e21_V_per_m2": 0.83, "asymmetry": 0.0, "Vzz_axis": "along c", "isotope": "49Ti", "quadrupole_coupling_size_MHz": 4.93, "highest_NQR_line_MHz": 1.06}, "Rh1": {"Vzz_1e21_V_per_m2": -2.47, "asymmetry": 0.0}, "Rh2": {"Vzz_1e21_V_per_m2": 1.11, "asymmetry": 0.0}}}, "structure": {"cell": {"a": 3.097, "c": 10.151}, "sites": [["Zr", "1a", 0, 0, 0], ["Ti", "1a", 0, 0, 0.3289], ["Ti", "1b", 0.5, 0.5, 0.4984], ["Ti", "1b", 0.5, 0.5, 0.8061], ["Rh", "1a", 0, 0, 0.6521], ["Rh", "1b", 0.5, 0.5, 0.1811]], "relaxed_in": "r²SCAN", "starting_structure": "a calculated one from the Open Quantum Materials Database"}, "ground_state": {"method": "r²SCAN", "program": "dft", "energy_above_hull_meV_per_atom": 49, "magnetic_order": "none"}, "notes_on_the_results": {"notes": ["At Zr, Rh1 and Rh2, a coarser mesh of k-points may change the gradient by up to a quarter, or by 0.04 × 10²¹ V/m² where it is small."]}, "run_times": {"this_property": ["r²SCAN single point with electric field gradients (6 atoms, 4,000 k-points): 32 s on 16 vCPUs (Intel Xeon).", "r²SCAN single point with electric field gradients (6 atoms, 1,936 k-points): 1.7 min on 4 vCPUs (Intel Xeon).", "Together these used 15 vCPU-minutes."]}}